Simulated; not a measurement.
{"formula": "Sr3UO6", "space_group": "P2_1/c", "property": "infrared spectrum", "method": {"name": "r²SCAN, from the harmonic vibrations at Γ and the Born charges", "program": "dft", "known_error": "In our tests of r²SCAN on 200 measured infrared and Raman lines of 41 crystals, half of the frequencies were within 1.6% and nine in ten within 7%, soft ones worst, but no intensity was compared with a measurement."}, "notes": ["By symmetry, the optical modes are 12Ag + 12Bg, seen in Raman spectra alone; and 17Au + 16Bu, seen in infrared spectra alone.", "Only a few kinds of bond are examined in naming a mode's motion, so it may also stretch others.", "The lines are at their harmonic, transverse frequencies. Stability away from Γ wasn't calculated. Intensities are areas, averaged over directions and for a mole of the formula as it's written. A relative one has the largest as 100, and is null where symmetry forbids the line. Brackets give the direction of the field that is absorbed. Only the main shares of the kinetic energy are given.", "In our test on UO₂F₂, two programs' U–O stretches differed by 5 to 7%.", "The values leave out spin–orbit coupling.", "The remaining notes are on the crystal's structure and ground state.", "A real form can lie above another if it is made at high pressure or temperature. DFT can also misrank two forms, as r²SCAN puts rutile above anatase, and hcp Co above bcc.", "Where empty 5f levels set the gap, that in r²SCAN can be far narrower than a hybrid functional's, and we haven't tested it against measurement.", "With spin–orbit coupling a gap in r²SCAN is usually too narrow, so it needn't be nearer the real one than the gap without."], "caution": "Some of these results are doubtful; see the notes after them.", "values": {"infrared_active_lines": 33, "strongest_line_cm-1": 483, "its_intensity_km_per_mol": 1415, "total_intensity_km_per_mol": 7435, "highest_polar_longitudinal_frequency_cm-1": 660, "lines": [{"frequency_cm-1": 61, "symmetry": "Au (∥ b)", "relative_intensity": 1, "raman_active": false, "kinetic_energy": "U 50%, Sr 29%, O 22%", "motion": "shifts UO₆ groups"}, {"frequency_cm-1": 69, "symmetry": "Bu (⊥ b)", "relative_intensity": 8, "raman_active": false, "kinetic_energy": "U 48%, O 30%, Sr 21%", "motion": "shifts UO₆ groups"}, {"frequency_cm-1": 77, "symmetry": "Ag", "relative_intensity": null, "raman_active": true, "kinetic_energy": "Sr 68%, O 32%"}, {"frequency_cm-1": 92, "symmetry": "Bg", "relative_intensity": null, "raman_active": true, "kinetic_energy": "Sr 54%, O 46%"}, {"frequency_cm-1": 94, "symmetry": "Au (∥ b)", "relative_intensity": 0, "raman_active": false, "kinetic_energy": "Sr 72%, U 19%"}, {"frequency_cm-1": 101, "symmetry": "Au (∥ b)", "relative_intensity": 0, "raman_active": false, "kinetic_energy": "Sr 64%, U 28%"}, {"frequency_cm-1": 101, "symmetry": "Ag", "relative_intensity": null, "raman_active": true, "kinetic_energy": "Sr 50%, O 50%"}, {"frequency_cm-1": 103, "symmetry": "Bu (⊥ b)", "relative_intensity": 0, "raman_active": false, "kinetic_energy": "Sr 93%"}, {"frequency_cm-1": 114, "symmetry": "Bu (⊥ b)", "relative_intensity": 10, "raman_active": false, "kinetic_energy": "Sr 59%, U 27%"}, {"frequency_cm-1": 120, "symmetry": "Ag", "relative_intensity": null, "raman_active": true, "kinetic_energy": "Sr 97%"}, {"frequency_cm-1": 121, "symmetry": "Au (∥ b)", "relative_intensity": 0, "raman_active": false, "kinetic_energy": "Sr 73%, U 22%"}, {"frequency_cm-1": 124, "symmetry": "Bg", "relative_intensity": null, "raman_active": true, "kinetic_energy": "Sr 96%"}, {"frequency_cm-1": 139, "symmetry": "Au (∥ b)", "relative_intensity": 4, "raman_active": false, "kinetic_energy": "Sr 64%, U 20%, O 16%"}, {"frequency_cm-1": 142, "symmetry": "Bu (⊥ b)", "relative_intensity": 16, "raman_active": false, "kinetic_energy": "Sr 57%, U 22%, O 21%"}, {"frequency_cm-1": 146, "symmetry": "Bg", "relative_intensity": null, "raman_active": true, "kinetic_energy": "Sr 84%, O 16%"}, {"frequency_cm-1": 149, "symmetry": "Au (∥ b)", "relative_intensity": 5, "raman_active": false, "kinetic_energy": "Sr 69%, U 27%"}, {"frequency_cm-1": 150, "symmetry": "Bu (⊥ b)", "relative_intensity": 8, "raman_active": false, "kinetic_energy": "Sr 81%"}, {"frequency_cm-1": 152, "symmetry": "Bg", "relative_intensity": null, "raman_active": true, "kinetic_energy": "O 61%, Sr 39%", "motion": "turns UO₆ groups"}, {"frequency_cm-1": 170, "symmetry": "Bu (⊥ b)", "relative_intensity": 8, "raman_active": false, "kinetic_energy": "Sr 88%"}, {"frequency_cm-1": 174, "symmetry": "Au (∥ b)", "relative_intensity": 7, "raman_active": false, "kinetic_energy": "Sr 61%, O 32%"}, {"frequency_cm-1": 184, "symmetry": "Ag", "relative_intensity": null, "raman_active": true, "kinetic_energy": "Sr 52%, O 48%"}, {"frequency_cm-1": 187, "symmetry": "Au (∥ b)", "relative_intensity": 2, "raman_active": false, "kinetic_energy": "Sr 66%, O 27%"}, {"frequency_cm-1": 200, "symmetry": "Bu (⊥ b)", "relative_intensity": 4, "raman_active": false, "kinetic_energy": "Sr 77%"}, {"frequency_cm-1": 202, "symmetry": "Ag", "relative_intensity": null, "raman_active": true, "kinetic_energy": "O 74%, Sr 26%", "motion": "turns UO₆ groups"}, {"frequency_cm-1": 206, "symmetry": "Bg", "relative_intensity": null, "raman_active": true, "kinetic_energy": "O 91%", "motion": "turns UO₆ groups"}, {"frequency_cm-1": 210, "symmetry": "Au (∥ b)", "relative_intensity": 0, "raman_active": false, "kinetic_energy": "O 53%, Sr 31%, U 16%", "motion": "bends UO₆ groups"}, {"frequency_cm-1": 236, "symmetry": "Bu (⊥ b)", "relative_intensity": 2, "raman_active": false, "kinetic_energy": "O 68%, U 20%", "motion": "bends UO₆ groups"}, {"frequency_cm-1": 239, "symmetry": "Au (∥ b)", "relative_intensity": 2, "raman_active": false, "kinetic_energy": "O 81%", "motion": "bends UO₆ groups"}, {"frequency_cm-1": 241, "symmetry": "Bg", "relative_intensity": null, "raman_active": true, "kinetic_energy": "O 89%", "motion": "turns UO₆ groups"}, {"frequency_cm-1": 245, "symmetry": "Bu (⊥ b)", "relative_intensity": 2, "raman_active": false, "kinetic_energy": "O 72%, U 20%", "motion": "bends UO₆ groups"}, {"frequency_cm-1": 255, "symmetry": "Ag", "relative_intensity": null, "raman_active": true, "kinetic_energy": "O 97%", "motion": "turns UO₆ groups"}, {"frequency_cm-1": 273, "symmetry": "Au (∥ b)", "relative_intensity": 10, "raman_active": false, "kinetic_energy": "O 85%", "motion": "bends UO₆ groups"}, {"frequency_cm-1": 292, "symmetry": "Bu (⊥ b)", "relative_intensity": 1, "raman_active": false, "kinetic_energy": "O 88%", "motion": "bends UO₆ groups"}, {"frequency_cm-1": 305, "symmetry": "Au (∥ b)", "relative_intensity": 15, "raman_active": false, "kinetic_energy": "O 91%", "motion": "bends UO₆ groups"}, {"frequency_cm-1": 316, "symmetry": "Ag", "relative_intensity": null, "raman_active": true, "kinetic_energy": "O 98%", "motion": "bends UO₆ groups"}, {"frequency_cm-1": 320, "symmetry": "Bu (⊥ b)", "relative_intensity": 24, "raman_active": false, "kinetic_energy": "O 91%", "motion": "bends UO₆ groups"}, {"frequency_cm-1": 322, "symmetry": "Bg", "relative_intensity": null, "raman_active": true, "kinetic_energy": "O 98%", "motion": "bends UO₆ groups"}, {"frequency_cm-1": 336, "symmetry": "Bu (⊥ b)", "relative_intensity": 40, "raman_active": false, "kinetic_energy": "O 88%", "motion": "bends UO₆ groups"}, {"frequency_cm-1": 345, "symmetry": "Au (∥ b)", "relative_intensity": 5, "raman_active": false, "kinetic_energy": "O 89%", "motion": "bends UO₆ groups"}, {"frequency_cm-1": 353, "symmetry": "Au (∥ b)", "relative_intensity": 1, "raman_active": false, "kinetic_energy": "O 94%", "motion": "bends UO₆ groups"}, {"frequency_cm-1": 357, "symmetry": "Ag", "relative_intensity": null, "raman_active": true, "kinetic_energy": "O 100%", "motion": "bends UO₆ groups"}, {"frequency_cm-1": 362, "symmetry": "Ag", "relative_intensity": null, "raman_active": true, "kinetic_energy": "O 100%", "motion": "bends UO₆ groups"}, {"frequency_cm-1": 363, "symmetry": "Bg", "relative_intensity": null, "raman_active": true, "kinetic_energy": "O 99%", "motion": "bends UO₆ groups"}, {"frequency_cm-1": 365, "symmetry": "Bu (⊥ b)", "relative_intensity": 2, "raman_active": false, "kinetic_energy": "O 96%", "motion": "bends UO₆ groups"}, {"frequency_cm-1": 396, "symmetry": "Bg", "relative_intensity": null, "raman_active": true, "kinetic_energy": "O 99%", "motion": "bends UO₆ groups"}, {"frequency_cm-1": 413, "symmetry": "Ag", "relative_intensity": null, "raman_active": true, "kinetic_energy": "O 100%", "motion": "stretches U–O antisymmetrically"}, {"frequency_cm-1": 432, "symmetry": "Ag", "relative_intensity": null, "raman_active": true, "kinetic_energy": "O 99%", "motion": "stretches U–O antisymmetrically"}, {"frequency_cm-1": 452, "symmetry": "Bg", "relative_intensity": null, "raman_active": true, "kinetic_energy": "O 100%", "motion": "stretches U–O antisymmetrically"}, {"frequency_cm-1": 479, "symmetry": "Bu (⊥ b)", "relative_intensity": 83, "raman_active": false, "kinetic_energy": "O 92%", "motion": "stretches U–O antisymmetrically"}, {"frequency_cm-1": 483, "symmetry": "Au (∥ b)", "relative_intensity": 100, "raman_active": false, "kinetic_energy": "O 90%", "motion": "stretches U–O antisymmetrically"}, {"frequency_cm-1": 488, "symmetry": "Bu (⊥ b)", "relative_intensity": 71, "raman_active": false, "kinetic_energy": "O 91%", "motion": "stretches U–O antisymmetrically"}, {"frequency_cm-1": 525, "symmetry": "Au (∥ b)", "relative_intensity": 24, "raman_active": false, "kinetic_energy": "O 90%", "motion": "stretches U–O antisymmetrically"}, {"frequency_cm-1": 533, "symmetry": "Bu (⊥ b)", "relative_intensity": 66, "raman_active": false, "kinetic_energy": "O 90%", "motion": "stretches U–O antisymmetrically"}, {"frequency_cm-1": 546, "symmetry": "Bg", "relative_intensity": null, "raman_active": true, "kinetic_energy": "O 98%", "motion": "stretches U–O antisymmetrically"}, {"frequency_cm-1": 554, "symmetry": "Au (∥ b)", "relative_intensity": 0, "raman_active": false, "kinetic_energy": "O 89%", "motion": "stretches U–O antisymmetrically"}, {"frequency_cm-1": 710, "symmetry": "Ag", "relative_intensity": null, "raman_active": true, "kinetic_energy": "O 100%", "motion": "stretches U–O symmetrically"}, {"frequency_cm-1": 710, "symmetry": "Bg", "relative_intensity": null, "raman_active": true, "kinetic_energy": "O 100%", "motion": "stretches U–O symmetrically"}]}, "structure": {"cell": {"a": 6.007, "b": 6.238, "c": 10.477, "beta": 124.59}, "sites": [["Sr", "2a", 0, 0, 0], ["Sr", "4e", 0.2288, 0.0508, 0.744], ["U", "2d", 0.5, 0, 0.5], ["O", "4e", 0.1671, 0.1768, 0.4487], ["O", "4e", 0.2505, 0.7264, 0.4243], ["O", "4e", 0.3935, 0.061, 0.2749]], "relaxed_in": "r²SCAN", "starting_structure": "a measured one from the Crystallography Open Database"}, "ground_state": {"method": "r²SCAN", "program": "dft", "energy_above_hull_meV_per_atom": 6, "magnetic_order": "none"}, "notes_on_the_results": {"notes": ["The second strongest line, at 479 cm⁻¹, is 83% as strong as the strongest, so a small error could make them change places.", "The Born charges, as means over directions and each element's atoms, are 2.61 for Sr, 5.24 for U and −2.18 for O. A line's dipole needn't follow from the mean Born charges, since their principal values run from −3.75 to −1.27 for O.", "The remaining notes are on the crystal's structure and ground state.", "The crystal lies 6 meV per atom above another structure of this formula, one built by analogy with a form of Ca₃UO₆, in space group R-3."]}, "run_times": {"this_property": ["r²SCAN DFPT Γ-point phonons, permittivity and Born charges with their ground state (20 atoms, 60 k-points, 96-point k-mesh for the field's response in a reduced basis): 9.0 min on 16 vCPUs (AMD EPYC)."]}}